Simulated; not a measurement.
{"formula": "Ba3Ho2P4S16", "space_group": "Pbcn", "property": "the gap in a hybrid whose exact exchange follows the crystal's screening at every distance", "method": {"name": "a range-separated dielectric-dependent hybrid, starting from the crystal as relaxed in r²SCAN", "program": "dft", "run_in": "DD-RSH-CAM", "in_general": "DD-RSH-CAM (Chen et al., 2018, Phys. Rev. Materials 2, 073803) has full exact exchange at short range, and at long range a share 1/ε∞, by r²SCAN. Elements beyond Ni bring spin–orbit coupling, except beside some lanthanides. Zero-point motion is omitted. On 37 semiconductors without O or Cu, at measured cells, its mean error was 0.16 eV, and plain HSE06's 0.22. Many oxides' gaps are 0.5 to 1 eV too wide. The DFT code gives the permittivity, the screening and the levels. Our own scripts fit the range, and find the band edges, taking levels between the k-mesh's points from a like hybrid of shorter range.", "caveats": ["Our PAW files hold the 4f electrons of Ho in the core, as those of a trivalent ion, so its 4f moments and levels are left out unless a method treats that shell by name."]}, "notes": ["The DFT code calculated the crystal as relaxed in r²SCAN, with no atom moved, and made its orbitals self-consistent in the dielectric-dependent hybrid DD-RSH-CAM. Here its share of exact exchange falls from 100% at short range to 21.1% at long range, and the rest is PBE's. The share is half way down when two electrons are 0.38 Å apart.", "The 4f electrons of Ho are held in the core, so this is the gap between the other bands, and any 4f level inside it is missed. The hybrid's stated error wasn't measured on such crystals.", "The DFT code can't include spin–orbit coupling with that core."], "values": {"band_gap_by_DD-RSH-CAM_in_eV": 4.13, "excess_of_the_least_direct_gap_over_the_band_gap_by_DD-RSH-CAM_in_eV": 0.02, "electronic_permittivity_by_r²SCAN": 4.74, "inverse_range_of_the_screening_in_Å⁻¹": 1.25}, "structure": {"cell": {"a": 19.261, "b": 10.336, "c": 12.676}, "sites": [["Ba", "4c", 0, 0.1171, 0.25], ["Ba", "8d", 0.227, 0.2104, 0.6085], ["Ho", "8d", 0.0732, 0.3721, 0.8874], ["P", "8d", 0.1023, 0.4952, 0.1399], ["P", "8d", 0.131, 0.0638, 0.9514], ["S", "8d", 0.0163, 0.388, 0.0988], ["S", "8d", 0.0321, 0.1209, 0.915], ["S", "8d", 0.0683, 0.3207, 0.6701], ["S", "8d", 0.1471, 0.0705, 0.1123], ["S", "8d", 0.15, 0.1142, 0.3939], ["S", "8d", 0.1515, 0.434, 0.2697], ["S", "8d", 0.1669, 0.4951, 0.514], ["S", "8d", 0.1912, 0.2097, 0.8857]], "relaxed_in": "r²SCAN", "starting_structure": "a measured one from the Crystallography Open Database"}, "notes_on_the_results": {"notes": ["The share at long range is the inverse of the electronic permittivity, which by perturbation theory in r²SCAN is 4.74, the mean of the principal values 4.59, 4.74 and 4.89.", "The inverse range, μ = 1.25 Å⁻¹, is fitted to the screening, as calculated at 5742 wavevectors in the random-phase approximation on r²SCAN's bands.", "Band gap in DD-RSH-CAM, without spin–orbit coupling: 4.13 eV, indirect, from Γ to a point near k = (0.02, 0.27, 0.26). At their nearest, the two edges' k-points lie 0.21 Å⁻¹ apart. The least direct gap is 4.15 eV, at a point near k = (0, 0, 0.17). Here k is in the reciprocal axes of the conventional cell."]}, "run_times": {"this_calculation": ["r²SCAN DFPT permittivity and Born charges with their ground state (100 atoms, 8 k-points, 48-point k-mesh for the field's response in a reduced basis): 29 min on 32 vCPUs (AMD EPYC).", "RPA@r²SCAN dielectric matrix at one q-point with its ground state (100 atoms, 1 k-point, 10,527 empty bands, 100 eV screening cutoff): 46 min on 32 vCPUs (Intel Xeon).", "DD-RSH-CAM single point (100 atoms, 2 k-points): 13 min on 32 vCPUs (AMD EPYC).", "DD-RSH-CAM's screened stand-in single point with band energies (100 atoms, 2 k-points, bands at 2 k-points): 66 min on 32 vCPUs (AMD EPYC).", "Together these used 82 vCPU-hours."]}}